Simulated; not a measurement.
{"property": "charge levels of a point defect", "host": "zinc-blende GaP", "formula": "GaP", "space_group": "F-43m", "defect": "a vacancy of P", "symbol": "v_P", "method": "The defects' values and the gaps are calculated by DFT, and not measured. The main ones are the hybrid HSE06's, with r²SCAN's beside them where those were obtained. The program is the DFT code, a plane-wave PAW code, at 420 eV, with one mean-value k-point in each supercell. In every functional the cell is held at r²SCAN's lattice, and the host's sites and the distances between them are r²SCAN's. At each charge r²SCAN relaxed many starts in the small cell (sites, bonds made or broken, spins and random moves), and the best of those in the main cell. HSE06 then relaxed the best few at the charges that might be stable, with further starts where a carrier might settle on one atom. In the main cell the lowest states' energies add r²SCAN's change from that k-point to a 2×2×2 mesh. Charged cells have Kumagai and Oba's correction (Phys. Rev. B 89, 195205), by our own code, with the static permittivity. Band edges are the perfect crystal's in the same functional, a hybrid's from a coarse mesh plus r²SCAN's change to a fine one, and they aren't shifted to the measured gap. As a check of the size, r²SCAN's lowest structures were relaxed again in the large cell. There is no spin–orbit coupling, dispersion term or vibrational energy. Each run's spin is collinear and fixed. Open shells with no net spin were tried only on dangling bonds in a covalent crystal, or where some moments had turned over by themselves. Holes on separate anions were mostly tried only with parallel spins, so their net spin is undecided.", "known_error": "Against 60 measured levels of pairs, most of them in Si and none a deep one in an oxide, this method's HSE06 missed by 0.09 eV on average and by at most 0.42, so close levels or spins may be in the wrong order, and 14 of the 60 came out metastable or at or beyond a band's edge. Against 18 measured binding energies HSE06 missed by 0.21 eV on average and by at most 0.74, nearly always binding too strongly. Other functionals' values weren't checked against measurements. Levels in wide-gap oxides and nitrides are probably less sure, since they move with the share of exact exchange. The large cell moved about 95% of r²SCAN's levels and bindings by 0.09 eV or less, though it tends to move a layered host's further. Searching 61 defects again, with three times the random moves, found a lower state in HSE06 for 5 of them, by 0.2 to 0.5 eV, and at 7 of 183 stable charges.", "definitions": "Each charge has the lowest sites, shape and spin that were found for it, so a level may join states on unlike sites. Levels are thermodynamic. Stable charges, structures and unlabelled values are HSE06's. A level at or just beyond an edge is of a localised state, and may lie inside the real gap, above all where HSE06's is too narrow. Another functional's values are for the same charges, from its own valence band, and may lie outside its own gap. They're left out where no such state was obtained in it, or its lowest isn't counted. A state isn't counted if a carrier has over 30% of its weight spread on the far half of the atoms, so shallow, hydrogen-like levels are missing, and such a donor or acceptor shows as charged across the gap. Nor is one in which the host breaks down at an extreme charge, by joining its anions with more holes than the parts bring or by further atoms leaving their sites, though most that have a milder charge's shape do count, as do most pairs with v_O at +2. Such states weren't searched in full. A state's energy is its cell's less the perfect cell's, with its electrons exchanged at the valence band's top and no reservoir for its atoms. Its nearest atoms are in Å from its middle. An atom's moment is the spin in its share of the cell, which can be a neighbour's dangling bond's. A small v is a vacancy.", "notes_with_values_in_HSE06_unless_they_name_another_method": ["Some of these results are doubtful; see the notes after them."], "band_gap_eV": {"HSE06": 2.24, "r2SCAN": 1.84}, "stable_charges_in_HSE06": [3, 1, -1, -3], "charge_transition_levels": [{"transition": "(+3/+1)", "above_valence_band_eV": {"HSE06": 0.17, "r2SCAN": -0.11, "r2SCAN_in_the_large_cell": -0.11}, "below_conduction_band_in_HSE06_eV": 2.07}, {"transition": "(+1/-1)", "above_valence_band_eV": {"HSE06": 1.15, "r2SCAN": 0.87, "r2SCAN_in_the_large_cell": 0.87}, "below_conduction_band_in_HSE06_eV": 1.09}, {"transition": "(-1/-3)", "above_valence_band_eV": {"HSE06": 2.08, "r2SCAN": 1.74, "r2SCAN_in_the_large_cell": 1.75}, "below_conduction_band_in_HSE06_eV": 0.16}], "levels_of_metastable_charges_between": [{"transition": "(+3/+2)", "above_valence_band_eV": {"HSE06": 0.25, "r2SCAN": -0.07, "r2SCAN_in_the_large_cell": -0.06}, "below_conduction_band_in_HSE06_eV": 1.98}, {"transition": "(+2/+1)", "above_valence_band_eV": {"HSE06": 0.09, "r2SCAN": -0.16, "r2SCAN_in_the_large_cell": -0.16}, "below_conduction_band_in_HSE06_eV": 2.15}, {"transition": "(+1/0)", "above_valence_band_eV": {"HSE06": 1.31, "r2SCAN": 0.98, "r2SCAN_in_the_large_cell": 0.97}, "below_conduction_band_in_HSE06_eV": 0.93}, {"transition": "(0/-1)", "above_valence_band_eV": {"HSE06": 1.0, "r2SCAN": 0.77, "r2SCAN_in_the_large_cell": 0.76}, "below_conduction_band_in_HSE06_eV": 1.24}, {"transition": "(-1/-2)", "above_valence_band_eV": {"HSE06": 2.12, "r2SCAN": 1.75, "r2SCAN_in_the_large_cell": 1.76}, "below_conduction_band_in_HSE06_eV": 0.12}, {"transition": "(-2/-3)", "above_valence_band_eV": {"HSE06": 2.04, "r2SCAN": 1.73, "r2SCAN_in_the_large_cell": 1.73}, "below_conduction_band_in_HSE06_eV": 0.2}], "states": [{"method": "HSE06, with r²SCAN's change to the finer mesh in its energy", "charge": 3, "stable_for_fermi_levels_eV": [0.0, 0.17], "net_spin_μB": 0, "structure": "A 4-fold site of P is empty.", "energy_eV": {"HSE06": 758.533}, "of_which_Kumagai_Oba_correction_eV": 0.784, "nearest_atoms": ["Ga 1.67 -1.67 1.67", "Ga 1.67 1.67 -1.67", "Ga -1.68 -1.67 -1.68", "Ga -1.68 1.68 1.67"]}, {"method": "HSE06, with r²SCAN's change to the finer mesh in its energy", "charge": 2, "stable_for_fermi_levels_eV": null, "net_spin_μB": 1, "structure": "A 4-fold site of P is empty. Its largest moments, in μB, are 0.18 on Ga, 0.18 on Ga, 0.18 on Ga and 0.15 on Ga.", "energy_eV": {"HSE06": 758.788}, "of_which_Kumagai_Oba_correction_eV": 0.307}, {"method": "HSE06, with r²SCAN's change to the finer mesh in its energy", "charge": 1, "stable_for_fermi_levels_eV": [0.17, 1.15], "net_spin_μB": 0, "structure": "A 4-fold site of P is empty.", "energy_eV": {"HSE06": 758.875}, "of_which_Kumagai_Oba_correction_eV": 0.05, "nearest_atoms": ["Ga -1.28 1.15 1.13", "Ga -1.28 -1.13 -1.15", "Ga 1.47 1.51 -1.51", "Ga 1.52 -1.54 1.54"]}, {"method": "HSE06, with r²SCAN's change to the finer mesh in its energy", "charge": 0, "stable_for_fermi_levels_eV": null, "net_spin_μB": 1, "structure": "A 4-fold site of P is empty. Its largest moments, in μB, are 0.17 on Ga, 0.17 on Ga and 0.13 on Ga.", "energy_eV": {"HSE06": 760.18}, "of_which_Kumagai_Oba_correction_eV": 0}, {"method": "HSE06, with r²SCAN's change to the finer mesh in its energy", "charge": -1, "stable_for_fermi_levels_eV": [1.15, 2.08], "net_spin_μB": 0, "structure": "A 4-fold site of P is empty. Of the host's other atoms, these have drawn together: Ga–Ga from 3.85 to 2.77 Å and Ga–Ga from 3.85 to 2.78 Å.", "energy_eV": {"HSE06": 761.176}, "of_which_Kumagai_Oba_correction_eV": 0.152, "nearest_atoms": ["Ga 1.47 0.98 -0.98", "Ga -1.47 -0.98 -0.99", "Ga -1.47 0.99 0.98", "Ga 1.47 -0.99 0.99"], "next_state_found": {"method": "HSE06", "higher_by_eV": {"HSE06": 0.53}, "net_spin_μB": 2, "structure": "A 4-fold site of P is empty. Of the host's other atoms, these have drawn together: Ga–Ga from 3.85 to 2.84 Å. Its largest moments, in μB, are 0.42 on Ga, 0.42 on Ga, 0.12 on Ga and 0.11 on Ga."}}, {"method": "HSE06, with r²SCAN's change to the finer mesh in its energy", "charge": -2, "stable_for_fermi_levels_eV": null, "net_spin_μB": 1, "structure": "A 4-fold site of P is empty. Of the host's other atoms, these have drawn together: Ga–Ga from 3.85 to 2.84 Å and Ga–Ga from 3.85 to 2.73 Å. Its largest moments, in μB, are 0.17 on Ga and 0.15 on Ga.", "energy_eV": {"HSE06": 763.291}, "of_which_Kumagai_Oba_correction_eV": 0.505}, {"method": "HSE06, with r²SCAN's change to the finer mesh in its energy", "charge": -3, "stable_for_fermi_levels_eV": [2.08, 2.24], "net_spin_μB": 0, "structure": "A 4-fold site of P is empty. Of the host's other atoms, these have drawn together: Ga–Ga from 3.85 to 2.85 Å, Ga–Ga from 3.85 to 2.85 Å, Ga–Ga from 3.85 to 2.79 Å and Ga–Ga from 3.85 to 2.79 Å.", "energy_eV": {"HSE06": 765.326}, "of_which_Kumagai_Oba_correction_eV": 1.058, "nearest_atoms": ["Ga -1.15 -0.76 -1.15", "Ga 1.16 -0.82 1.16", "Ga 1.15 0.80 -1.19", "Ga -1.19 0.80 1.15"]}, {"method": "HSE06, with r²SCAN's change to the finer mesh in its energy", "charge": -4, "stable_for_fermi_levels_eV": null, "net_spin_μB": 1, "structure": "A 4-fold site of P is empty. Of the host's other atoms, these have drawn together: Ga–Ga from 3.85 to 2.79 Å, Ga–Ga from 3.85 to 2.77 Å, Ga–Ga from 3.85 to 2.79 Å and Ga–Ga from 3.85 to 2.77 Å. Its largest moments, in μB, are 0.13 on Ga, 0.11 on Ga, 0.11 on Ga and 0.10 on Ga.", "energy_eV": {"HSE06": 768.032}, "of_which_Kumagai_Oba_correction_eV": 1.806}], "search": {"charges_tried": [-5, -4, -3, -2, -1, 0, 1, 2, 3, 4, 5], "r2SCAN_relaxations_in_the_small_cell": 444, "r2SCAN_relaxations_in_the_main_cell": 98, "HSE06_relaxations": 26}, "host_crystal": {"lattice": "relaxed in r²SCAN", "primitive_cell_Å": ["2.7255 -2.7255 0.0000", "-2.7255 0.0000 -2.7255", "2.7255 2.7255 0.0000"], "atoms_Å": ["Ga 0.0000 0.0000 0.0000", "P 1.3628 -1.3628 -1.3627"], "static_permittivity_in_r2SCAN_xx_yy_zz": [11.4, 11.4, 11.4], "supercells": {"small": {"atoms": 64, "nearest_image_Å": 10.9}, "main": {"atoms": 216, "nearest_image_Å": 16.4, "matrix": [[-3, -6, -3], [-3, 0, 3], [-3, 0, -3]], "k_point": [0.23, -0.23, -0.25]}, "large": {"atoms": 512, "nearest_image_Å": 21.8}}}, "notes_on_the_results": {"notes_with_values_in_HSE06_unless_they_name_another_method": ["v_P(-3) is metastable: in r²SCAN the same atoms are 0.50 eV lower as another defect, which isn't counted and wasn't itself searched. There: One Ga lies on a 4-fold site of P, with 3 Ga at 2.39 Å. A 4-fold site of Ga is empty, 2.23 Å from the Ga.", "In r²SCAN, at some Fermi levels, the atoms of v_P are lower as another defect of charge -3, which isn't counted. There: One Ga lies on a 4-fold site of P, with 3 Ga at 2.39 Å. A 4-fold site of Ga is empty, 2.23 Å from the Ga.", "The search of v_P(-3) was cut short, or few of its relaxations ended as this defect, so a lower state may be missing."]}, "run_times": ["search of many r²SCAN relaxations, four at a time, in the small cell, 13 runs (63 atoms): 95 to 1,432 s each on 16 vCPUs (AMD EPYC).", "r²SCAN relaxation, in the main cell, 99 runs: 4 to 15 s each on one H100.", "HSE06 band edges, in the primitive cell (2 atoms): 6 s on 32 vCPUs (AMD EPYC).", "r²SCAN band edges, in the primitive cell, 2 runs (2 atoms): 5 to 24 s each on 32 vCPUs (AMD EPYC).", "HSE06 relaxation, in the main cell, 27 runs: 10 to 51 s each on one H100.", "r²SCAN single point, in the main cell on 2×2×2 k-points, 25 runs: 7 to 13 s each on one H100.", "r²SCAN single point, in the main cell, 10 runs: 4 to 7 s each on one H100.", "r²SCAN relaxation, in the large cell, 9 runs: 11 to 32 s each on one H100."]}